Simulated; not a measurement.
{"step": "Ti(NH3)Br2* → Ti(HBr)(NH2)Br*", "face": "TiN(100)", "about": "Part of a network of reactions for the thermal atomic layer deposition of TiN on itself. The slab was cut from the crystal at rev-vdW-DF2's lattice (a = 4.230 Å), and is 6.4 Å thick, with its lowest 50% of atoms held and N and Ti outermost. In rev-vdW-DF2 it had the lowest surface energy of 6 endings with the film's own formula, of 6 low-index faces that aren't polar, each in its smallest cell. In rev-vdW-DF2's tests of this slab with Cl, CO and an adatom, a finer k-mesh than the energies' moved an energy of adsorption by up to 0.03 eV (1.4%), a wider cell (where the site was the same) by 0.010 eV (0.5%), and more held layers by 0.12 eV (6.2%), where the percentages are of those energies' mean size. Its low work function can bring the program's warning of density in the vacuum, but 7.5 Å more vacuum moved the energies of NH₃, NH₂ and Br by under 0.001 eV (0.1% of their binding). Vibrations are taken on a rigid slab, so by the reduced mass the stretch of a bond to one of its N, other than H's, can be a quarter or more too low.", "method": "Plane-wave PAW DFT in our DFT code. rev-vdW-DF2 made the structures and vibrations, from starts that learned potentials proposed, and r²SCAN+rVV10, optB88-vdW and RPBE are single points on those structures. optB88-vdW is close kin to rev-vdW-DF2, so their agreement shows little, and RPBE has no dispersion, so it binds large fragments too weakly. A star marks what is adsorbed. Each fragment is alone in its cell on a clean face, where a film that grows is crowded and rough. Energies are electronic, with no zero-point energy unless they say so. The slab is Ti48N48, with its lowest 48 atoms held, in a cell of 1.07 nm² by 25 Å, with a dipole correction. Its k-mesh is 2×2 shifted for structures and 3×3 for energies, which are extrapolated from a Gaussian smearing of 0.2 eV. Each energy had a search for lower electronic states. rev-vdW-DF2's also tested for a magnet, and the other methods have spin only where it found one. Wavenumbers are with the slab held still, so by the reduced mass the stretch of a bond to one of its atoms is too low, by up to about half where that atom is much the lighter. Reactants and products are each at their lowest found, and apart, from runs that aren't among those timed here. Atoms count as bonded within 1.22 times the sum of their covalent radii plus 0.1 Å, and hollows of different stacking aren't told apart.", "search": "The learned potential PET-MAD began 18 scans and 40 guesses with the bonds half made, and refined the lowest, which it also tried at 24 other places. Another learned potential climbed from 32 copies of the lowest tops. DFT tried 3 of the lowest paths, and a lower one may exist. Moves between sites and conformers are taken to be faster than the step. One calculator jumped between all these structures, which is the likely cause of any warning on its trajectory's energy.", "known_errors": ["Against 15 barriers of small molecules on Ru, Rh, Ir and NiAl, derived from measurements (three are those of functionals that match molecular beams, one of them RPBE), the mean absolute error was 0.41 eV (46% of the mean size) in rev-vdW-DF2, 0.50 (55%) in r²SCAN+rVV10, 0.35 (39%) in optB88-vdW and 0.16 (18%) in RPBE. On average rev-vdW-DF2 put the 7 from the gas 0.56 eV (77%) too low, the 5 splittings on the surface 0.29 eV (31%) too low and the 3 recombinations 0.28 eV (22%) too high. In rev-vdW-DF2, 29 differences between them of over 0.2 eV (0.87 on average) were 58% off, and 86% had the right sign. So rev-vdW-DF2 missed our pass mark (0.2 eV and 25%, with differences under 50% off and 85% right in sign). RPBE met it. Trends between faces are barely tested. No measured case had a halogen, a precursor or a large ligand, or was on Mo or a silicide.", "In all 26 whole reactions that were checked against tabulated enthalpies (of metal halides, carbonyls and RuO₄), all four methods put the way from the gaseous precursor to the film too far uphill, by a mean 1.6 to 1.9 eV a molecule (47% to 57% of the mean size). Their spread doesn't show this error, and how it's shared among the steps is unknown.", "A random 162 steps were searched again on PET-MAD alone, about three times as hard and from another seed. In rev-vdW-DF2 its top was over 0.1 eV lower (about 14% of a typical barrier) in 24, and that much higher in 11. Only 10 of the lower ones were converged saddles that lead to the products, and those were at most 0.5 eV lower.", "As a test of the program alone, VASP made r²SCAN+rVV10 single points on the same structures for 1099 steps of smaller fragments without spin. Its barriers differed from our DFT code's by a mean 0.004 eV (0.6% of their mean size), and by at most 0.03."], "outcome": "The top is a saddle that was converged on DFT's forces, with a negative curvature along its mode. DFT relaxations from its two sides gave the structures before and after it. Those could stop at 0.05 eV/Å, so either may be a shelf and no true minimum.", "top_above_the_reactants_eV": {"rev-vdW-DF2": 1.68, "r²SCAN+rVV10": 1.75, "optB88-vdW": 1.7, "RPBE": 1.62, "range": "0.13 eV, 8% of their mean size (0.07 eV without RPBE)"}, "reaction_energy_eV": {"rev-vdW-DF2": 1.38, "r²SCAN+rVV10": 1.5, "optB88-vdW": 1.38, "RPBE": 1.45, "range": "0.12 eV, 8% of their mean size (0.12 eV without RPBE)", "signs": "agree"}, "rates": {"about": "By transition-state theory, at kT/h over the highest in free energy of the top and the two sides, with no tunnelling, diffusion or count of equivalent paths. Where two fragments meet, a constant is per site, and is to be multiplied by both coverages. The adsorbate's atoms vibrate harmonically on a rigid slab, with imaginary modes and those under 50 cm⁻¹ raised to that, which understates the entropy of what is loosely bound.", "°C": [200, 300, 400], "forward": {"rev-vdW-DF2_zero_point_change_to_the_top_eV": -0.18, "rev-vdW-DF2_prefactor_over_the_top_at_300_°C_per_s": "1.0e+13", "log10_rate_constant_per_s": {"rev-vdW-DF2": [-3.0, -0.2, 1.8], "r²SCAN+rVV10": [-3.8, -0.8, 1.3], "optB88-vdW": [-3.2, -0.3, 1.7], "RPBE": [-2.4, 0.4, 2.3], "range": [1.4, 1.2, 1.0], "range_without_RPBE": [0.8, 0.6, 0.5]}}, "backward": {"rev-vdW-DF2_zero_point_change_to_the_top_eV": 0.01, "rev-vdW-DF2_prefactor_over_the_top_at_300_°C_per_s": "2.4e+13", "log10_rate_constant_per_s": {"rev-vdW-DF2": [10.0, 10.7, 11.1], "r²SCAN+rVV10": [10.5, 11.0, 11.4], "optB88-vdW": [9.9, 10.5, 11.0], "RPBE": [11.4, 11.8, 12.1], "range": [1.5, 1.3, 1.1], "range_without_RPBE": [0.6, 0.5, 0.4]}}}, "in_rev-vdW-DF2": {"apart": {"Ti(NH3)Br2*": "Ti to 1 N and 4 Ti; Br to 1 Ti (×2)", "Ti(HBr)(NH2)Br*": "Ti to 1 N and 4 Ti; Br to 1 Ti; N to 1 Ti"}, "along_the_path": {"before": {"eV_against_the_top_on_the_structures_mesh": -1.33, "parting_N4–H7_Å": 1.03, "forming_Br2–H7_Å": 3.98, "bonded": "Ti to 1 N and 4 Ti; Br to 1 Ti (×2)"}, "top": {"eV_against_the_top_on_the_structures_mesh": 0.0, "parting_N4–H7_Å": 2.36, "forming_Br2–H7_Å": 1.44, "bonded": "Ti to 1 N and 4 Ti; Br to 1 Ti; N to 1 Ti"}, "after": {"eV_against_the_top_on_the_structures_mesh": -0.08, "parting_N4–H7_Å": 3.47, "forming_Br2–H7_Å": 1.45, "bonded": "Ti to 1 N and 4 Ti; Br to 1 Ti; N to 1 Ti"}}, "at_the_top": {"bonds_to_the_slab_Å": {"Ti1–N(s)": [1.9], "Ti1–Ti(s)": [2.91, 2.93, 3.02, 3.03], "Br3–Ti(s)": [2.76], "N4–Ti(s)": [2.22]}, "own_bonds_Å": {"Ti1–Br3": 2.5, "Ti1–N4": 2.04, "N4–H5": 1.02, "N4–H6": 1.03, "Br2–H7": 1.44}, "bader_charge_e": -0.07, "bader_charges_e": {"Ti1": 1.22, "Br2": -0.16, "Br3": -0.67, "N4": -1.28, "H5": 0.34, "H6": 0.34, "H7": 0.15}, "work_function_eV": {"clean": 3.17, "with_it": 3.36}, "d_band_centre_of_the_bonded_atoms_when_clean_eV": 0.79, "largest_move_of_a_slab_atom_Å": 0.14, "wavenumbers_cm-1": "296i 4 28 45 49 95 104 116 127 211 239 318 363 439 516 602 641 1440 2418 3339 3431", "structure_Å": "Ti1 0.00 0.00 1.93; Br2 0.49 -0.65 5.04; Br3 -2.35 -0.36 2.69; N4 1.98 0.47 2.18; H5 2.27 1.39 2.51; H6 2.67 -0.23 2.48; H7 1.66 -0.04 4.46; Ti(s) -0.50 2.21 -0.08; Ti(s) 2.08 0.49 -0.04; Ti(s) -2.23 -0.37 -0.07; Ti(s) 0.36 -2.10 -0.07; N(s) -0.07 0.05 0.03"}}, "run_times": ["a search for a fragment's poses with the learned potential PET-MAD (103 atoms): 361 s on 16 vCPUs (AMD EPYC).", "a search for a step's saddles with the learned potential PET-MAD (103 atoms): 1,206 s on 16 vCPUs (AMD EPYC).", "rev-vdW-DF2 search for a saddle and its ends in our DFT code, with the learned potential PET-MAD choosing the steps, 2 runs (103 atoms): 714 to 1,035 s each on 16 vCPUs (AMD EPYC, Intel Xeon).", "rev-vdW-DF2 relaxation of a slab in our DFT code (96 atoms): 72 s on 16 vCPUs (Intel Xeon).", "rev-vdW-DF2 single point on a slab in our DFT code, with a search for lower electronic states, 3 runs (96 to 103 atoms): 53 to 1,080 s each on 16 vCPUs (AMD EPYC, Intel Xeon).", "r²SCAN+rVV10 single point on a slab in our DFT code, with a search for lower electronic states, 2 runs (96 to 103 atoms): 141 to 547 s each on 16 vCPUs (AMD EPYC, Intel Xeon).", "optB88-vdW single point on a slab in our DFT code, with a search for lower electronic states, 2 runs (96 to 103 atoms): 53 to 211 s each on 16 vCPUs (AMD EPYC, Intel Xeon).", "RPBE single point on a slab in our DFT code, with a search for lower electronic states, 2 runs (96 to 103 atoms): 42 to 125 s each on 16 vCPUs (AMD EPYC, Intel Xeon).", "searches for saddles and their ends with a learned potential, and not DFT (103 atoms): 39 s on one shared H100.", "rev-vdW-DF2 force constants of an adsorbate by finite differences in our DFT code, 2 runs (103 atoms): 488 to 1,027 s each on 16 vCPUs (AMD EPYC, Intel Xeon)."]}